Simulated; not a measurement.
{"formula": "Cs3BP2", "space_group": "C2/c", "property": "vacancy", "of": {"defect": "B vacancy", "charge": 0}, "method": {"name": "r²SCAN+rVV10 supercell, relaxed in a fixed cell", "program": "dft", "known_error": "In 25 pure metals the vacancy's energy was 0.3 eV from the measured one on average and up to 1.1 eV off, and five vacancies other than O's in compounds with a gap were 0.2 to 1.1 eV too low; no alloy or metallic compound was checked, and of magnetic compounds only two oxides, whose O vacancies were 0.3 and 0.9 eV too high."}, "notes": ["It is in a supercell of 60 atoms that repeats every 13.3 Å.", "In the compound the chemical potential of B is at most its element's, and wherever it is lower, the vacancy costs less by as much.", "Only the neutral defect was calculated, though in a crystal with a gap a charged one may cost less.", "The remaining notes are on the crystal's structure and ground state.", "The gap in r²SCAN+rVV10 is typically 20 to 30% too narrow, by our tests."], "structure": {"cell": {"a": 9.76, "b": 9.581, "c": 9.824, "beta": 109.77}, "sites": [["Cs", "4e", 0, 0.1593, 0.25], ["Cs", "8f", 0.2032, 0.4495, 0.9823], ["B", "4e", 0, 0.788, 0.25], ["P", "8f", 0.1188, 0.2142, 0.6481]], "relaxed_in": "r²SCAN+rVV10", "starting_structure": "a measured one from the Crystallography Open Database"}, "values": {"formation_energy_with_its_atom_put_in_its_element_eV": 1.19, "the_same_with_no_atom_moved_eV": 3.51, "element_as": "α-rhombohedral B (space group R-3m)", "change_of_net_moment_muB": 1.0}, "ground_state": {"method": "r²SCAN+rVV10", "program": "dft", "energy_above_hull_meV_per_atom": 0, "magnetic_order": "none"}, "notes_on_the_results": {"notes": ["Relaxing moves the nearest atoms: 2 P by 0.68 Å inwards on average. The only distance that shortens by 0.4 Å or more, to under 3.6 Å, is P–P, from 3.54 to 2.17 Å.", "The crystal's gap in r²SCAN+rVV10 is 2.06 eV, and the vacancy leaves 1.0 electrons in it, about 0.5 eV above the valence band, and 2.0 electrons in it, about 1.0 eV above the valence band, and 1.0 empty states in it, about 1.4 eV above the valence band.", "A learned potential (PET-OMat) gave DFT its first guess, and found no other low minimum by pushing the atoms around this vacancy. From the undistorted crystal, DFT reached the same energy. A further starting structure for DFT had a new bond between two of the vacancy's anions. That gave no clearly lower form."]}, "run_times": {"this_property": ["The learned potential PET-OMat, relaxations of a supercell with a vacancy (59 atoms, 1 defect position): 49 s on 16 vCPUs (AMD EPYC).", "r²SCAN+rVV10 relaxation in a fixed cell, 7 runs (4 k-points): from 28 s (59 atoms, 4 steps) to 79 s (59 atoms, spin-polarised, 4 steps) on 16 vCPUs (AMD EPYC), summing to 5.8 min.", "r²SCAN+rVV10 single point, 8 runs (59 atoms, spin-polarised): from 29 s (4 k-points) to 69 s (8 k-points) on 16 vCPUs (AMD EPYC), summing to 6.6 min.", "r²SCAN+rVV10 single point, 2 runs (12 atoms): 11 s (20 k-points) and 15 s (40 k-points) on 4 vCPUs (AMD EPYC).", "Together these used 3.6 vCPU-hours.", "Its runs, timed or not, include those on the perfect crystal, but not any shared ones behind its element's energy."]}}